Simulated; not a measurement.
{"formula": "TiTaW3", "space_group": "Cm", "property": "orbital make-up of the electronic states", "method": {"name": "r²SCAN, with Löwdin's projections of the states", "program": "our DFT code", "known_error": "In our tests on 61 crystals, our DFT code and VASP agreed within 0.05 eV on a centre and 1 point on a share nine times in ten, but another choice of orbitals often changes a share by 10 to 60% of itself, and typically moves a centre by 0.1 eV, or by 0.3 for an early metal's d and 0.7 for a metal's p."}, "notes": ["Our DFT code projects the states on free atoms' orbitals, made orthogonal by Löwdin's method, and our own script averages over energy, so counts and shares are approximate.", "A shell's centre is the mean energy of the middle 80% of its filled states, over all its element's atoms, and its marks are the means around their 10% and 90% points. Its count includes its share of the bonds, so a formally empty shell has one too.", "Energies are from the Fermi level, and states are counted down to −17 eV. A shell may have gaps between its marks, so its centre is a mean and needn't be a level. Weight in a distant band can pull a mark far out, and the centre too.", "Densities of states are of both spins, and are converged to about 5%, except beside narrow peaks and in dips. Those at the Fermi level are averaged over about 0.1 eV, so beside a steep edge they take in its tail.", "The rest of the states lies in shells that aren't named, such as most elements' outer s, or in no orbital, as between the atoms. Most metals' empty p shells aren't projected on, so their neighbours' counts and shares take in part of that weight.", "These states are calculated without spin–orbit coupling, which would split Ta 5d and W 5d."], "values": {"filled_shells": {"Ti 3d": {"electrons_per_atom": 2.9, "centre_eV": -1.51, "lower_mark_eV": -3.8, "upper_mark_eV": -0.2}, "Ta 5d": {"electrons_per_atom": 4.0, "centre_eV": -2.24, "lower_mark_eV": -4.4, "upper_mark_eV": -0.6}, "W 5d": {"electrons_per_atom": 5.0, "centre_eV": -2.25, "lower_mark_eV": -4.3, "upper_mark_eV": -0.6}}, "states_at_the_fermi_level_per_eV_per_atom": 0.76, "mean_states_per_eV_per_atom_in_ranges_from_the_fermi_level": {"−1.5 to 0 eV": 1.18, "−0.3 to 0 eV": 0.87, "0 to 0.3 eV": 0.76, "0 to 1.5 eV": 0.47}, "shares_at_the_fermi_level_percent": {"W 5d": 41, "Ti 3d": 31, "Ta 5d": 11, "the rest": 16}, "states_at_the_fermi_level_per_eV_per_atom_of_its_element": {"Ti 3d": 1.19, "Ta 5d": 0.42, "W 5d": 0.52}}, "structure": {"cell": {"a": 13.115, "b": 4.528, "c": 5.54, "beta": 97.91}, "sites": [["Ti", "2a", 0, 0, 0], ["Ti", "2a", 0.3913, 0, 0.7956], ["Ta", "2a", 0.1947, 0, 0.3963], ["Ta", "2a", 0.7945, 0, 0.0961], ["W", "2a", 0.1929, 0, 0.8941], ["W", "2a", 0.4006, 0, 0.2976], ["W", "2a", 0.5912, 0, 0.198], ["W", "2a", 0.5965, 0, 0.7004], ["W", "2a", 0.7971, 0, 0.5969], ["W", "2a", 0.9905, 0, 0.5019]], "relaxed_in": "r²SCAN", "starting_structure": "a calculated one from the Alexandria database"}, "ground_state": {"method": "r²SCAN", "program": "our DFT code", "energy_above_hull_meV_per_atom": 36, "magnetic_order": "none"}, "notes_on_the_results": {"notes": ["Within 1.5 eV of the Fermi level the density of states, per eV and atom and averaged over about 0.1 eV, is highest (1.38) at −0.85 eV. It stays above half of that from −2.58 to +0.28 eV, which reaches beyond those 1.5 eV. Within 1.5 eV of the Fermi level it is lowest (0.32) at +1.00 eV."]}, "run_times": {"this_property": ["Our DFT code, r²SCAN single point with density of states (10 atoms, 448 k-points, 2,700-point k-mesh for the density of states): 1.8 min on 16 vCPUs (AMD EPYC)."]}}